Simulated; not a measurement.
{"formula": "UPtGa", "space_group": "P-62m", "property": "electric field gradients and quadrupole couplings", "method": {"name": "r²SCAN", "program": "dft", "known_error": "These runs use the DFT code's usual PAW data, as the ground state did."}, "notes": ["The gradients are for atoms at rest. Vzz is the tensor's principal value of largest size. A coupling is the size of eQVzz/h, for the isotope's tabulated quadrupole moment Q (Stone, IAEA, INDC(NDS)-0833, 2021). A site's number counts its element's sites in the structure's order.", "Spin–orbit coupling is left out, which can move the gradients at and beside U and Pt. In our tests it moved some heavy elements' by next to nothing, and Bi's in Bi₂Se₃ by over half.", "The remaining notes are on the crystal's structure and ground state.", "A partly filled 5f shell has several states in r²SCAN, and a calculation can end in one that is up to 0.1 eV per atom above the lowest, with another gap and another ranking of the magnetic orders. In our tests, r²SCAN's volumes for metals with moments on uranium ran from 4% too small to 7% too large.", "DFT can miss strong correlation in the 5f bands of uranium, so the real states at the Fermi level may be quite different.", "r²SCAN can give a metal moments that are too large, or that the real one lacks, and can choose the wrong order."], "caution": "Some of these results are doubtful; see the notes after them.", "values": {"sites": {"U": {"Vzz_1e21_V_per_m2": null}, "Pt1": {"Vzz_1e21_V_per_m2": -6.69, "asymmetry": 0.7, "Vzz_axis": "along c"}, "Pt2": {"Vzz_1e21_V_per_m2": 31.1, "asymmetry": 0.07, "Vzz_axis": "along c"}, "Ga": {"Vzz_1e21_V_per_m2": -3.82, "asymmetry": 0.77, "isotope": "69Ga", "quadrupole_coupling_size_MHz": 15.8, "highest_NQR_line_MHz": 8.64}}}, "structure": {"cell": {"a": 7.134, "c": 4.067}, "sites": [["U", "3f", 0.4185, 0, 0], ["Pt", "1a", 0, 0, 0], ["Pt", "2d", "1/3", "2/3", 0.5], ["Ga", "3g", 0.759, 0, 0.5]], "relaxed_in": "r²SCAN", "starting_structure": "a calculated one from the Materials Project"}, "ground_state": {"method": "r²SCAN", "program": "dft", "energy_above_hull_meV_per_atom": 0, "magnetic_order": "antiferromagnetic"}, "notes_on_the_results": {"notes": ["In 10²¹ V/m², Vzz comes out as −15.8 (asymmetry 0.38) at U. That isn't given as a value, since the f shell may be partly filled, and this calculation can't be relied on for which of its orbitals are filled.", "By Löwdin's projections in the DFT code, Pt1's d orbitals hold 8.81 electrons, and dxy + dx²−y² − (dxz + dyz)/2 − dz² is +0.04, with z along the axis of Vzz; Pt2's d orbitals hold 8.76 electrons, and dxy + dx²−y² − (dxz + dyz)/2 − dz² is +0.08, with z along the axis of Vzz. These counts move charge from anions to cations, so they compare only between sites with like neighbours, and to about 0.03 electron. A positive imbalance makes Vzz more positive, but uneven p orbitals, which aren't counted, often outweigh it.", "The gradient at Pt1 and Pt2 is what is left of large parts that cancel.", "At Ga, a coarser mesh of k-points may change the gradient by up to a quarter, or by 0.04 × 10²¹ V/m² where it is small.", "We haven't compared a gradient at Pt1 and Pt2 with measurement, so the known error doesn't cover it.", "The gradients are those of the magnetic state, whose order, uneven filling of the orbitals or slight distortion can give a site a gradient or an asymmetry that the structure's symmetry forbids. Where it makes a site's atoms differ, the largest is given. Vzz runs from −15.8 to −14.2 at U and from −3.82 to −3.62 at Ga. An NQR line leaves out the hyperfine field of that order, which would split it.", "The remaining notes are on the crystal's structure and ground state.", "Learned potentials relaxed some other structures of this formula and put them higher, and DFT didn't calculate them, so one may still be lower.", "The ground state's moments on uranium are the spins alone, without the orbital moments that spin–orbit coupling brings. The real moments on uranium, and their order, may be quite different, and in many such metals they vanish.", "In its magnetic order, a distortion shifts atoms by up to 0.02 Å, which is averaged out in the structure that is given."]}, "run_times": {"this_property": ["r²SCAN single point with electric field gradients (18 atoms, 576 k-points, spin-polarised): 4.5 min on 16 vCPUs (Intel Xeon).", "r²SCAN single point with electric field gradients on a coarser k-mesh as a check (18 atoms, 245 k-points, spin-polarised): 2.1 min on 16 vCPUs (Intel Xeon).", "r²SCAN single point (18 atoms, 288 k-points, spin-polarised): 3.2 min on 16 vCPUs (AMD EPYC).", "Together these used 2.6 vCPU-hours."]}}